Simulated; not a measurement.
{"formula": "V7Co6", "space_group": "R-3m", "property": "magnetic moments under pressure", "method": {"name": "r²SCAN, from cells of slightly less and more volume with the shape and atoms relaxed, at 0 K", "program": "dft", "known_error": "In our tests of r²SCAN on three strongly magnetic metals, the net moment's fall with pressure was within 12% of the measured one in two of them, but three times too small in YFe₂, and in 29 crystals whose d ln m/d ln V was 1 or more, another meta-GGA found no magnetic order in half, and typically differed by a factor of two in the rest."}, "notes": ["The remaining notes are on the crystal's structure and ground state.", "r²SCAN puts the magnetic metals Cr, Fe and Co too low in energy beside many of their compounds, so one that has been made can seem unstable, most of all where that element is among its competing phases.", "r²SCAN can give a metal moments that are too large, or that the real one lacks, and can choose the wrong order."], "caution": "Some of these results are doubtful; see the notes after them.", "structure": {"cell": {"a": 4.689, "c": 24.018}, "sites": [["V", "3a", 0, 0, 0], ["V", "6c", 0, 0, 0.1652], ["V", "6c", 0, 0, 0.3518], ["V", "6c", 0, 0, 0.4536], ["Co", "18h", 0.163, 0.837, 0.7444]], "relaxed_in": "r²SCAN", "starting_structure": "a calculated one from the Open Quantum Materials Database"}, "values": {"log_moment_slope_with_log_volume": null, "hydrostatic_bulk_modulus_GPa": 205}, "ground_state": {"method": "r²SCAN", "program": "dft", "energy_above_hull_meV_per_atom": 73, "magnetic_order": "antiferromagnetic"}, "notes_on_the_results": {"notes": ["With 2% less and more volume (steps of 0.02 in ln V), and the shape and atoms relaxed, in the same magnetic order, the pressure changes by +4.70 and −3.51 GPa, which is a bulk modulus of 205 GPa. Each 1% of volume changes a by 0.30% and c by 0.40%.", "The integral of the spin density's size, which is 0.36 μB per atom, changes by −21.97% when squeezed and by +48.98% when stretched. Those make no single slope, as where the spin state changes. The squeezed side alone gives a d ln m/d ln V of 10.98 and the stretched side 24.49, and neither counts as a result.", "The remaining notes are on the crystal's structure and ground state.", "In its magnetic order, a distortion strains the crystal by up to 0.2% and shifts atoms by up to 0.02 Å, which is averaged out in the structure that is given."]}, "run_times": {"this_property": ["r²SCAN relaxation in a fixed cell, 9 runs (26 atoms, 300 k-points, spin-polarised): from 1.9 min (2 steps) to 9.8 min (5 steps) on 16 vCPUs, summing to 39 min."]}}